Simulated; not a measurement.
{"formula": "CdSbS2Br", "space_group": "C2/m", "property": "band gap under pressure", "method": {"name": "r²SCAN, from cells of slightly less and more volume with the shape and atoms relaxed, at 0 K", "program": "dft", "known_error": "In our tests of r²SCAN on nine mostly stiff crystals without moments, the gap's dE/d ln V was on average 1.0 eV from the measured one and its dE/dP 7 meV per GPa, though a soft crystal's error per GPa can be many times that."}, "notes": ["The slopes leave out spin–orbit coupling, which can change them.", "The remaining notes are on the crystal's structure and ground state.", "The gap in r²SCAN is typically 20 to 30% too narrow, by our tests."], "caution": "Some of these results are doubtful; see the notes after them.", "values": {"gap_slope_with_pressure_meV_per_GPa": null, "gap_slope_with_log_volume_eV": -1.38, "least_direct_gap_slope_with_log_volume_eV": -1.55, "hydrostatic_bulk_modulus_GPa": null}, "structure": {"cell": {"a": 13.068, "b": 3.941, "c": 9.822, "beta": 91.62}, "sites": [["Cd", "2a", 0, 0, 0], ["Cd", "2c", 0, 0, 0.5], ["Sb", "4i", 0.2886, 0, 0.1847], ["S", "4i", 0.0839, 0, 0.7609], ["S", "4i", 0.3548, 0, 0.9505], ["Br", "4i", 0.3662, 0, 0.5741]], "relaxed_in": "r²SCAN", "starting_structure": "a measured one from the Crystallography Open Database"}, "ground_state": {"method": "r²SCAN", "program": "dft", "energy_above_hull_meV_per_atom": 0, "band_gap_eV": 1.86, "band_gap_with_spin_orbit_eV": 1.82, "magnetic_order": "none"}, "notes_on_the_results": {"notes": ["With 2% less and more volume (steps of 0.02 in ln V), and the shape and atoms relaxed, the pressure changes by +0.66 and −0.55 GPa, which is a bulk modulus of 30.3 GPa. Each 1% of volume changes a by 0.38%, b by 0.09% and c by 0.54%, and the angles too. Since layers, chains and molecules are too easily squeezed without dispersion forces, that modulus can't be trusted, and nor can a slope per GPa, so neither counts as a result.", "The r²SCAN gap changes by +27 meV when squeezed and by −28 meV when stretched, so dE/d ln V is −1.38 eV and dE/dP is 45.7 meV per GPa.", "The least direct gap changes by +31 meV when squeezed and by −31 meV when stretched, so its dE/d ln V is −1.55 eV and its dE/dP is 51.1 meV per GPa."]}, "run_times": {"this_property": ["r²SCAN relaxation in a fixed cell, 9 runs (10 atoms, 160 k-points): from 12 s (3 steps) to 28 s (6 steps) on 16 vCPUs (AMD EPYC), summing to 2.6 min.", "r²SCAN single point with band energies, 3 runs (10 atoms, 40 k-points): from 16 s (bands at 53 k-points) to 18 s (bands at 54 k-points) on 4 vCPUs (AMD EPYC), summing to 52 s.", "Together these used 45 vCPU-minutes."]}}